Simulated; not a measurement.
{"formula": "Zr3TiTe4", "space_group": "Pmn2_1", "property": "band gap", "method": {"name": "HSE06, without phonons or spin–orbit coupling", "program": "dft", "known_error": "In our tests HSE06 left no gap in two magnets that are measured to have one of about 1 eV or more."}, "notes": ["The calculation keeps the crystal's symmetry, so it could miss a gap that needs orbitals or charges to order, or atoms to pair.", "The remaining notes are on the crystal's structure and ground state.", "r²SCAN can give a metal moments that are too large, or that the real one lacks, and can choose the wrong order."], "structure": {"cell": {"a": 7.667, "b": 6.938, "c": 7.293}, "sites": [["Zr", "2a", 0, 0.064, 0], ["Zr", "4b", 0.2441, 0.4392, 0.017], ["Ti", "2a", 0, 0.9363, 0.5001], ["Te", "2a", 0, 0.3225, 0.3079], ["Te", "2a", 0, 0.6783, 0.7956], ["Te", "4b", 0.2481, 0.8313, 0.2196]], "relaxed_in": "r²SCAN", "starting_structure": "a calculated one from the Alexandria database"}, "values": {"band_gap_eV": 0.0}, "ground_state": {"method": "r²SCAN", "program": "dft", "energy_above_hull_meV_per_atom": 49, "band_gap_eV": 0.0, "band_gap_with_spin_orbit_eV": 0.0, "magnetic_order": "antiferromagnetic"}, "run_times": {"this_property": ["HSE06 single point with band energies (32 atoms, 12 k-points, bands at 17 k-points, spin-polarised): 8.3 min on 32 vCPUs (Intel Xeon).", "PBEsol+U single point, 4 runs (32 atoms, 6 k-points, spin-polarised): 52 to 83 s each on 4 vCPUs (Intel Xeon), summing to 4.5 min.", "PBEsol+U search for the lowest filling of the orbitals (32 atoms, 6 k-points, spin-polarised, light settings): 4.3 min on 4 vCPUs (Intel Xeon).", "HSE06 single point (32 atoms, 12 k-points, spin-polarised): 4.7 min on 32 vCPUs (Intel Xeon).", "Together these used 7.5 vCPU-hours."]}}